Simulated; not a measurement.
{"formula": "Cs2MnP2O7", "space_group": "Pnma", "property": "relaxed structure and formation energy", "method": {"name": "r²SCAN+U (U = 1.7 eV on Mn)", "program": "dft", "known_error": "On oxides and halides with a U in our tests, it missed measured formation enthalpies by 0.03 eV per atom and volumes by 1% on average. Its competing phases and elements may have used any of our builds. Put on one zero, their energies agreed within 0.13 meV per atom in nine of ten, but about one magnetic run in fifty ended in another state."}, "notes": ["A learned potential took the relaxation's first steps, and DFT finished it. No distortion of lower symmetry was looked for, except any that an order of spins or orbitals brings, so the crystal may be unstable against one.", "The hull is built from a list of measured and predicted phases of these elements, in the same method. Most of those were relaxed by a learned potential and then loosely by DFT, which in a few left the potential's cell as it was.", "The energies of the metals with a U, and of O₂, F₂ and Cl₂, each have a shift that is fitted to measured formation enthalpies.", "A label such as Cs1 counts that element's sites, in the structure's order.", "The formation energy is relative to bcc Cs, Mn's fitted energy, black P (measured enthalpies usually start from red P or else from white P, which lies higher) and O₂'s fitted energy.", "Our list of phases has no other structure of this formula, so none was compared.", "Its gap is called direct or indirect in the zone of the magnetic cell, which is twice as large as the crystal's primitive cell and folds its bands.", "In our tests on oxides of divalent Mn or Ni, the gap in r²SCAN with a U was mostly too narrow, by up to 1.8 eV.", "r²SCAN+U can choose the wrong magnetic order, or give one to a crystal that really has none."], "values": {"formation_energy_eV_per_atom": -2.534, "energy_above_hull_meV_per_atom": 0, "band_gap_eV": 4.08, "gap_is_direct": true, "least_direct_gap_eV": 4.08, "density_g_per_cm3": 3.76, "volume_Å3_per_atom": 18.23, "magnetic_order": "antiferromagnetic", "kind_of_order_is_decided_in_this_method": true, "net_moment_μB_per_formula_unit": 0.0, "dimensions_of_bonding": 3, "is_polar": false, "nearest_neighbours_Å": {"P–O": 1.5, "Mn–O": 2.06, "Cs–O": 2.89}, "neighbours": {"Cs1": "10 O at 3.17 to 3.55 Å", "Cs2": "9 O at 2.89 to 3.58 Å [2 more O at 4.07 Å]", "Mn": "5 O (1 at 2.06, 2 at 2.13 and 2 at 2.14 Å) [MnO₅ square pyramid]", "P1 and P2": "4 O at 1.50 to 1.66 Å", "O1": "1 P at 1.50 Å and 5 Cs (1 at 2.89, 2 at 3.48 and 2 at 3.55 Å)", "O2": "2 P at 1.63 and 1.66 Å (124° apart) and 2 Cs at 3.18 Å", "O3, O4 and O5": "1 P at 1.52 Å, 1 Mn at 2.06 to 2.14 Å (P–O–Mn 133 to 148°) and 2 Cs at 3.13 to 3.29 Å"}, "shortest_distances_of_other_pairs_Å": {"Cs–P": 3.63, "Cs–Mn": 3.77}, "lowest_mixture_of_other_formulas": [{"formula": "CsMnPO4", "space_group": "Pna2_1", "share_of_atoms": 0.583, "formation_energy_eV_per_atom": -2.492, "structure_is_by_analogy": true}, {"formula": "CsPO3", "space_group": "P2_1/c", "share_of_atoms": 0.417, "formation_energy_eV_per_atom": -2.541, "structure_is_from": "the Materials Project"}], "energy_above_that_mixture_meV_per_atom": -22}, "measured": ["Measured: density 3.775 g/cm³ (calculated from X-ray cell)."], "structure": {"cell": {"a": 16.363, "b": 5.412, "c": 9.879}, "sites": [["Cs", "4c", 0.0801, 0.25, 0.1531], ["Cs", "4c", 0.3867, 0.25, 0.0275], ["Mn", "4c", 0.3134, 0.25, 0.3896], ["P", "4c", 0.0847, 0.25, 0.7727], ["P", "4c", 0.2593, 0.25, 0.7267], ["O", "4c", 0.0141, 0.25, 0.6754], ["O", "4c", 0.1656, 0.25, 0.6719], ["O", "4c", 0.3102, 0.25, 0.5983], ["O", "8d", 0.0922, 0.0157, 0.8571], ["O", "8d", 0.229, 0.5164, 0.3102]], "relaxed_in": "r²SCAN+U (U = 1.7 eV on Mn)", "before_relaxation": {"source": "a calculated one from the Materials Cloud three-dimensional crystals database, as copied in the data set Massive Atomic Diversity", "space_group": "Pnma", "cell": {"a": 16.193, "b": 5.38, "c": 9.776}, "sites": [["Cs", "4c", 0.0806, 0.25, 0.1513], ["Cs", "4c", 0.3854, 0.25, 0.0281], ["Mn", "4c", 0.314, 0.25, 0.3886], ["P", "4c", 0.0835, 0.25, 0.7715], ["P", "4c", 0.2598, 0.25, 0.7262], ["O", "4c", 0.0113, 0.25, 0.6729], ["O", "4c", 0.1652, 0.25, 0.6679], ["O", "4c", 0.3127, 0.25, 0.5964], ["O", "8d", 0.0915, 0.0126, 0.8576], ["O", "8d", 0.2288, 0.5131, 0.3115]]}}, "notes_on_the_results": {"notes": ["Through its 5 O, Mn shares corners with 5 P. Through its 4 O, P1 shares corners with 2 Mn and 1 P (P–O–P 124°). Through its 4 O, P2 shares corners with 3 Mn and 1 P (P–O–P 124°). That count leaves out Cs.", "The relaxed crystal is itself among the listed phases, one built by analogy with a form of Cs₂CdP₂O₇.", "Occupations of the d shells' natural orbitals, out of 1 for each spin, with U = 1.7 eV on Mn: Mn, majority 1.00 × 3, 0.99 × 2 and minority 0.08, 0.06, 0.04 × 2, 0.02."]}, "run_times": {"relaxation_and_ground_state": ["The learned potential PET-OMat, first guess at the structure, which DFT may not use (48 atoms): 17 s on 4 vCPUs (AMD EPYC).", "r²SCAN+U single point, 13 runs (spin-polarised): from 12 s (48 atoms, 12 k-points, light settings) to 2.1 min (96 atoms, 24 k-points) on 16 vCPUs (AMD EPYC), summing to 7.0 min.", "r²SCAN+U relaxation (48 atoms, 12 k-points, spin-polarised, 6 steps): 48 s on 16 vCPUs (AMD EPYC).", "r²SCAN+U single point with band energies, 2 runs (96 atoms, 24 k-points, spin-polarised): 3.2 min (bands at 15 k-points) and 5.3 min (bands at 38 k-points) on 16 vCPUs (AMD EPYC).", "Together these used 4.4 vCPU-hours."]}}